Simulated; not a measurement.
{"formula": "CuSeO3", "space_group": "P-1", "property": "band gap", "method": {"name": "HSE06, without phonons or spin–orbit coupling", "program": "dft", "known_error": "In our tests on nine magnetic oxides of copper, HSE06's gap was always wider than the measured one, by 1.4 eV on average."}, "notes": ["Whether the gap is direct is judged in the zone of the magnetic cell, which is twice as large as the crystal's primitive cell and folds its bands.", "Excitations within a partly filled d shell can absorb light far below this gap.", "The remaining notes are on the crystal's structure and ground state.", "r²SCAN can choose the wrong magnetic order, or give one to a crystal that really has none."], "structure": {"cell": {"a": 4.719, "b": 8.833, "c": 10.644, "alpha": 66.4, "beta": 88.34, "gamma": 89.11}, "sites": [["Cu", "1a", 0, 0, 0], ["Cu", "1b", 0, 0, 0.5], ["Cu", "2i", 0.032, 0.6462, 0.3367], ["Cu", "2i", 0.4718, 0.9863, 0.2575], ["Se", "2i", 0.022, 0.7594, 0.8315], ["Se", "2i", 0.4203, 0.3032, 0.8774], ["Se", "2i", 0.4535, 0.2728, 0.4763], ["O", "2i", 0.0627, 0.1915, 0.3337], ["O", "2i", 0.1243, 0.0681, 0.1471], ["O", "2i", 0.2047, 0.3999, 0.4948], ["O", "2i", 0.2266, 0.7003, 0.1585], ["O", "2i", 0.2836, 0.4385, 0.7282], ["O", "2i", 0.2971, 0.081, 0.5749], ["O", "2i", 0.3142, 0.773, 0.3858], ["O", "2i", 0.311, 0.116, 0.877], ["O", "2i", 0.3708, 0.7973, 0.8312]], "relaxed_in": "r²SCAN", "starting_structure": "a measured one from the Crystallography Open Database"}, "values": {"band_gap_eV": 3.15, "gap_type": "indirect, but nearly direct", "least_direct_gap_eV": 3.17, "sizes_of_the_largest_moments_within_atomic_spheres_μB": {"Cu": 0.77}}, "measured": ["Measured on CuSeO3 (phase not stated): band gap 3.9 eV.", "Measured on SeCuO3 (monoclinic, P21/c): ordered moment 0.46 μB (for Cu, 1.5 K, neutron diffraction)."], "ground_state": {"method": "r²SCAN", "program": "dft", "energy_above_hull_meV_per_atom": 0, "band_gap_eV": 1.0, "magnetic_order": "antiferromagnetic"}, "run_times": {"this_property": ["HSE06 single point with band energies (60 atoms, 8 k-points, bands at 3 k-points, spin-polarised): 2.4 min on 32 vCPUs (AMD EPYC)."]}}